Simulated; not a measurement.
{"material": "amorphous SiO₂/largely crystalline HfO₂ with an oxide layer of 75% Po and 25% Lu", "family": "dipole layers between amorphous silica and largely crystalline hafnia", "design": {"dopant": "Lu", "codopant": "Po", "share": 75}, "added_cations_1e14_per_cm2": {"Lu": 1.81, "Po": 5.44}, "method": "Learned potentials made this structure. NEP89 quenched the two films, and PET-MAD relaxed them, and then, with every mass set to 25 u, melted the middle of the stack at 5000 K, held it at 3200 K for 4.5 ps, cooled it to 1400 K in 9 ps and then to 100 K, and relaxed it. r²SCAN at 500 eV (PAW, Γ point, dipole correction) then relaxed it for up to 12 steps, towards 0.12 eV/Å. Atoms tagged 0 stayed where the potentials put them, and those tagged 2 moved as one body. The undoped stacks' and crystalline oxides' values were calculated beforehand in the DFT code, with the same PAW files. A threshold shift is the vacuum step of a blank, which is the same stack with a layer of HfO₂, less this stack's.", "check_against_measurements": "This method missed its check: for six elements, differences between mean shifts were 0.32 V off, where 0.25 was allowed and predicting no change gives 0.44. That supports a large change's direction, and not its size. The other quantities are unchecked. No measured shift was compared for Lu. No measured shift was compared for Po.", "limits": "There is no silicon channel, gate metal or fixed charge, and the layer was put at the interface by hand. The potentials have no explicit long-range electrostatics. PET-MAD's energies favour large dipoles more than r²SCAN's do, so it probably exaggerates differences between layers. The slab's free faces can set its gap. The melt's height is fixed by an assumed volume for each oxide, which the added thickness mostly repeats.", "note": "This is one small glass. Its step scatters from glass to glass by 0.6 to 1.2 V, depending on the layer, so only the mean of many is a prediction. A state's shares are as the DFT code divides it among the atoms, and another division would give other shares.", "zero_of_the_shifts": "The blank only adds HfO₂ to HfO₂, which should shift nothing, yet its vacuum step lies 0.26 ± 0.05 V from that of the stack with no layer, for an unknown cause. So the zero of these shifts is unsure by about that much, and those from the blank were mostly more negative than the measured ones.", "threshold_shift_of_all_cells_V": {"mean": -0.796, "standard_error": 0.071, "cells": 125, "mean_from_the_stack_with_no_layer": -0.527}, "r2SCAN": {"vacuum_step_hafnia_less_silica_eV": -1.931, "slab_gap_eV": 3.331, "highest_filled_state_shares": {"O": 0.88, "Si": 0.0, "Hf": 0.03, "Po": 0.07, "Lu": 0.01}, "lowest_empty_state_shares": {"O": 0.5, "Si": 0.02, "Hf": 0.04, "Po": 0.43, "Lu": 0.01}, "threshold_shift_V": 0.386, "largest_force_left_eV_per_angstrom": 0.332, "dopants": {"Lu": {"effective_coordination_number": 5.64, "oxygen_bond_angstrom": 2.214, "share_of_its_oxygens_on_Si": 0.27, "share_of_its_oxygens_on_Hf": 0.36}, "Po": {"effective_coordination_number": 3.42, "oxygen_bond_angstrom": 2.063, "share_of_its_oxygens_on_Si": 0.33, "share_of_its_oxygens_on_Hf": 0.43}}, "Si_O_Si_bridges": 41, "oxygens_on_one_Si": 14, "O_O_bonds": 0}, "structure_from_the_learned_potentials": {"cell_angstrom": [10.5, 10.5, 30.0], "elements": "O Si Si Si O O O Si O O O O O O O Si O O Si Si O O Si O O Si O O Si O Si O Si O Si O O O Si O O O O O Si Si O O O Si O O O O Si O O Si O O O O O Si O Si O Si Si Si O O O O O Hf O Hf O O Hf Hf Hf Hf Hf O O O Hf O O O O Hf O Hf O O O O O O O O O O O O O Hf O Hf Hf O Hf Hf O O O O Hf Hf O O O Hf O O Hf O Hf Hf Hf O O O Hf O O O O Hf O O O O O O Po O O O Lu O Po Po Lu O O O O O O Po Po Po O", "tags": "11101010011010101100010010001110100001111110111101101010100001010011101011112111111121212122222122121222122212212221111121112221112222112212212111111111111111111111111", "positions_angstrom": [[7.082, 9.149, 14.501], [7.638, 9.366, 10.478], [1.945, 1.65, 11.398], [6.634, 8.382, 7.684], [2.704, 1.397, 14.543], [3.826, 2.789, 8.999], [7.917, 0.417, 10.607], [9.465, 2.589, 8.451], [0.504, 2.255, 7.988], [6.632, 2.609, 10.423], [0.943, 1.219, 12.633], [0.215, 10.23, 7.945], [6.718, 8.989, 11.753], [9.564, 5.928, 6.264], [4.896, 2.866, 13.713], [0.152, 10.073, 6.31], [2.67, 5.3, 9.446], [8.359, 6.314, 10.617], [8.408, 1.641, 6.015], [4.251, 2.934, 7.459], [5.741, 6.997, 7.686], [4.856, 0.209, 13.876], [5.97, 5.375, 7.606], [7.142, 5.053, 6.543], [2.201, 8.167, 11.243], [5.689, 0.572, 6.277], [8.088, 7.968, 7.14], [10.138, 7.206, 8.574], [8.018, 1.959, 10.929], [7.556, 4.217, 14.926], [6.101, 4.128, 10.512], [8.391, 1.663, 7.649], [3.219, 3.915, 10.062], [6.766, 9.087, 9.126], [2.854, 0.858, 6.322], [1.548, 0.157, 5.65], [4.211, 0.313, 5.607], [1.382, 0.799, 10.156], [1.245, 7.189, 12.14], [2.599, 6.044, 17.354], [4.548, 4.278, 10.92], [3.594, 4.912, 15.03], [6.842, 4.746, 11.803], [4.683, 4.481, 7.16], [9.38, 4.849, 18.547], [3.988, 9.344, 14.121], [9.24, 5.25, 13.007], [9.287, 2.484, 10.054], [3.076, 2.492, 6.397], [7.996, 5.803, 12.124], [2.241, 6.189, 12.938], [6.43, 4.784, 9.042], [9.111, 8.691, 10.453], [9.149, 4.119, 8.055], [6.512, 8.35, 13.221], [2.651, 0.53, 7.933], [3.435, 1.334, 11.983], [9.586, 7.378, 7.041], [9.504, 0.503, 5.616], [8.792, 3.213, 5.616], [6.974, 1.133, 5.426], [2.036, 3.205, 10.934], [6.045, 9.573, 6.771], [4.058, 1.579, 13.477], [5.433, 1.809, 7.313], [8.686, 4.574, 6.561], [8.247, 2.247, 12.494], [1.518, 0.382, 13.913], [9.643, 7.187, 10.106], [1.196, 0.878, 8.566], [10.105, 0.657, 19.57], [10.424, 8.464, 6.144], [8.288, 2.523, 20.83], [5.016, 2.668, 20.807], [1.728, 2.66, 20.888], [10.384, 9.676, 16.73], [10.243, 1.311, 22.759], [3.295, 4.011, 20.502], [4.926, 7.911, 20.949], [8.952, 5.849, 17.293], [5.41, 1.224, 19.142], [7.143, 10.328, 16.135], [10.45, 9.358, 20.513], [6.575, 9.019, 20.491], [6.743, 5.09, 24.147], [0.735, 5.4, 15.126], [4.994, 9.042, 24.512], [5.687, 5.477, 16.968], [4.994, 7.674, 23.041], [6.563, 7.798, 18.832], [3.239, 3.839, 22.562], [6.743, 6.557, 22.753], [10.246, 3.839, 22.564], [10.242, 5.088, 24.15], [3.241, 1.31, 22.756], [8.55, 1.676, 18.882], [4.99, 3.792, 24.512], [1.496, 9.038, 24.513], [0.393, 7.893, 15.996], [10.242, 6.558, 22.757], [5.079, 10.412, 20.652], [1.495, 3.791, 24.524], [1.492, 0.981, 24.574], [8.493, 0.985, 24.573], [7.206, 0.16, 19.402], [8.489, 6.236, 24.571], [6.75, 3.837, 22.564], [4.994, 0.983, 24.566], [6.73, 2.74, 18.716], [4.994, 2.424, 23.04], [6.75, 9.087, 22.558], [1.537, 1.482, 19.221], [1.492, 7.673, 23.039], [1.492, 6.235, 24.571], [8.494, 7.675, 23.039], [1.6, 6.936, 18.964], [5.183, 4.964, 19.846], [3.786, 9.096, 15.691], [4.875, 8.158, 13.419], [1.429, 7.964, 20.862], [10.243, 10.335, 24.144], [3.326, 9.375, 20.447], [4.143, 2.625, 16.618], [10.33, 8.311, 18.739], [3.245, 6.559, 22.757], [6.745, 10.338, 24.143], [10.245, 9.087, 22.557], [0.34, 6.552, 10.963], [6.852, 3.898, 20.423], [5.545, 0.301, 17.264], [1.492, 2.426, 23.048], [8.495, 2.428, 23.046], [3.242, 10.334, 24.143], [8.498, 3.793, 24.523], [3.436, 0.729, 18.968], [8.814, 0.666, 17.066], [3.242, 5.087, 24.148], [6.747, 1.309, 22.754], [0.187, 5.536, 19.15], [4.995, 6.235, 24.574], [8.496, 9.041, 24.514], [8.492, 7.44, 18.422], [3.242, 9.086, 22.556], [9.572, 3.298, 18.226], [1.439, 10.123, 17.764], [2.668, 3.356, 18.734], [7.25, 1.532, 15.092], [2.542, 8.04, 8.249], [4.794, 6.456, 18.43], [8.355, 8.722, 16.926], [1.658, 10.476, 20.69], [0.369, 0.096, 14.98], [5.479, 3.92, 15.425], [8.535, 8.277, 20.67], [9.644, 6.653, 14.741], [8.719, 2.735, 14.394], [3.273, 0.376, 16.775], [8.131, 5.258, 19.578], [1.478, 1.859, 17.124], [0.181, 7.762, 13.274], [2.452, 9.572, 13.529], [2.768, 5.824, 20.079], [3.129, 8.352, 18.795], [2.372, 3.664, 16.721], [2.489, 6.586, 15.006], [3.404, 7.3, 9.737], [7.315, 6.932, 13.122]]}, "structure_after_r2SCAN": {"cell_angstrom": [10.5, 10.5, 30.0], "elements": "O Si Si Si O O O Si O O O O O O O Si O O Si Si O O Si O O Si O O Si O Si O Si O Si O O O Si O O O O O Si Si O O O Si O O O O Si O O Si O O O O O Si O Si O Si Si Si O O O O O Hf O Hf O O Hf Hf Hf Hf Hf O O O Hf O O O O Hf O Hf O O O O O O O O O O O O O Hf O Hf Hf O Hf Hf O O O O Hf Hf O O O Hf O O Hf O Hf Hf Hf O O O Hf O O O O Hf O O O O O O Po O O O Lu O Po Po Lu O O O O O O Po Po Po O", "tags": "11101010011010101100010010001110100001111110111101101010100001010011101011112111111121212122222122121222122212212221111121112221112222112212212111111111111111111111111", "positions_angstrom": [[7.199, 8.976, 14.504], [7.659, 9.316, 10.478], [2.05, 1.677, 11.35], [6.634, 8.382, 7.684], [3.049, 1.307, 14.418], [3.826, 2.789, 8.999], [7.872, 0.364, 10.708], [9.465, 2.589, 8.451], [0.504, 2.255, 7.988], [6.646, 2.585, 10.394], [1.142, 1.227, 12.645], [0.215, 10.23, 7.945], [6.805, 8.786, 11.736], [9.564, 5.928, 6.264], [5.238, 2.723, 13.526], [0.152, 10.073, 6.31], [2.733, 5.327, 9.41], [8.47, 6.26, 10.642], [8.408, 1.641, 6.015], [4.251, 2.934, 7.459], [5.741, 6.997, 7.686], [5.092, 0.068, 13.517], [5.97, 5.375, 7.606], [7.142, 5.053, 6.543], [2.289, 8.248, 11.105], [5.689, 0.572, 6.277], [8.088, 7.968, 7.14], [10.138, 7.206, 8.574], [8.023, 1.922, 10.912], [7.894, 3.973, 14.958], [6.141, 4.111, 10.512], [8.391, 1.663, 7.649], [3.264, 3.946, 10.051], [6.766, 9.087, 9.126], [2.854, 0.858, 6.322], [1.548, 0.157, 5.65], [4.211, 0.313, 5.607], [1.404, 0.824, 10.154], [1.391, 7.253, 12.041], [3.071, 6.054, 17.243], [4.592, 4.286, 10.924], [3.818, 4.846, 14.816], [6.93, 4.704, 11.792], [4.683, 4.481, 7.16], [9.729, 4.814, 18.244], [4.211, 9.278, 13.973], [9.409, 5.16, 12.994], [9.296, 2.423, 10.039], [3.076, 2.492, 6.397], [8.145, 5.694, 12.135], [2.436, 6.25, 12.784], [6.43, 4.784, 9.042], [9.147, 8.677, 10.437], [9.149, 4.119, 8.055], [6.649, 8.18, 13.218], [2.651, 0.53, 7.933], [3.575, 1.346, 11.824], [9.586, 7.378, 7.041], [9.504, 0.503, 5.616], [8.792, 3.213, 5.616], [6.974, 1.133, 5.426], [2.083, 3.243, 10.935], [6.045, 9.573, 6.771], [4.331, 1.488, 13.266], [5.433, 1.809, 7.313], [8.686, 4.574, 6.561], [8.318, 2.309, 12.439], [1.804, 0.334, 13.842], [9.704, 7.18, 10.111], [1.196, 0.878, 8.566], [10.576, 0.69, 19.495], [10.424, 8.464, 6.144], [8.754, 2.56, 20.683], [5.502, 2.667, 20.684], [2.199, 2.687, 20.761], [10.811, 9.614, 16.682], [10.727, 1.329, 22.628], [3.765, 4.048, 20.376], [5.405, 7.896, 20.818], [9.213, 5.787, 17.01], [5.868, 1.198, 19.052], [7.551, 10.17, 16.087], [10.911, 9.378, 20.401], [7.058, 8.988, 20.362], [7.227, 5.108, 24.016], [1.01, 5.338, 14.989], [5.479, 9.06, 24.381], [5.989, 5.476, 16.727], [5.479, 7.692, 22.91], [7.056, 7.772, 18.69], [3.723, 3.858, 22.43], [7.227, 6.576, 22.622], [10.731, 3.857, 22.434], [10.727, 5.106, 24.019], [3.725, 1.328, 22.625], [9.006, 1.658, 18.752], [5.474, 3.811, 24.381], [1.98, 9.057, 24.382], [0.776, 7.798, 15.919], [10.726, 6.576, 22.626], [5.554, 10.385, 20.55], [1.979, 3.81, 24.393], [1.976, 0.999, 24.443], [8.977, 1.003, 24.442], [7.677, 0.148, 19.312], [8.974, 6.255, 24.44], [7.234, 3.855, 22.433], [5.478, 1.001, 24.435], [7.178, 2.708, 18.595], [5.478, 2.442, 22.91], [7.235, 9.105, 22.427], [2.011, 1.476, 19.147], [1.977, 7.691, 22.908], [1.976, 6.253, 24.44], [8.978, 7.694, 22.908], [2.037, 6.977, 18.791], [5.608, 4.997, 19.688], [4.068, 9.122, 15.556], [5.01, 7.972, 13.39], [1.892, 7.983, 20.706], [10.727, 10.354, 24.014], [3.799, 9.365, 20.321], [4.515, 2.621, 16.418], [10.745, 8.37, 18.614], [3.729, 6.577, 22.626], [7.23, 10.357, 24.012], [10.729, 9.106, 22.426], [0.447, 6.575, 10.922], [7.285, 3.887, 20.28], [5.967, 0.252, 17.18], [1.976, 2.444, 22.917], [8.979, 2.446, 22.915], [3.726, 10.353, 24.012], [8.982, 3.811, 24.392], [3.897, 0.699, 18.875], [9.239, 0.553, 17.025], [3.726, 5.106, 24.017], [7.231, 1.328, 22.623], [0.475, 5.688, 18.777], [5.479, 6.254, 24.443], [8.981, 9.06, 24.384], [8.975, 7.352, 18.319], [3.726, 9.105, 22.425], [10.008, 3.272, 18.0], [1.909, 10.072, 17.646], [3.231, 3.334, 18.607], [7.767, 1.222, 14.906], [2.544, 8.022, 8.105], [5.225, 6.47, 18.235], [8.804, 8.592, 16.771], [2.132, 10.474, 20.586], [0.687, 0.059, 14.934], [5.765, 3.924, 15.181], [9.009, 8.239, 20.577], [9.928, 6.606, 14.7], [9.057, 2.592, 14.25], [3.696, 0.384, 16.665], [8.53, 5.225, 19.335], [1.906, 1.866, 17.06], [0.361, 7.769, 13.225], [2.662, 9.493, 13.419], [3.083, 5.79, 19.942], [3.636, 8.309, 18.674], [2.771, 3.658, 16.647], [2.75, 6.524, 14.8], [3.418, 7.325, 9.601], [7.477, 6.783, 13.183]]}, "run_times": ["melt and quench of 2 cells with the learned potential PET-MAD, 64 runs (167 atoms): 2,198 to 5,566 s each on 4 vCPUs (AMD EPYC, Intel Xeon).", "r²SCAN relaxation, 126 runs (167 atoms): 464 to 2,508 s each on 16 vCPUs (AMD EPYC, Intel Xeon).", "HSE06 single point, 4 runs (167 atoms): 649 to 1,400 s each on 16 vCPUs (AMD EPYC, Intel Xeon)."]}